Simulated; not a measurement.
{"formula": "LiSr2Pt2Al", "space_group": "Ibam", "property": "optical response and colour of a metal", "method": {"name": "r²SCAN", "program": "dft", "known_error": "In our tests on 21 metals, its reflectance near 633 nm missed the measured one by 4 percentage points in the median, but by 19 to 28 in copper, TiN and AuAl₂, and in an earlier test by 38 in VN."}, "notes": ["The spectrum is that of independent particles, without local fields or spin–orbit coupling. The free electrons' damping isn't calculated, but taken as 0.1 eV. The transitions between bands are smeared by 0.1 eV, and their lifetimes, which would smooth peaks and dips, are left out.", "A reflectance is a flat surface's at normal incidence, and the colour is that of its mirror reflection in daylight. They and ε are means over polarisations. The film is free-standing and has that mean ε, and the sunlight is AM1.5G. The sphere is far smaller than the wavelength, and a value for a range is a mean over photon energy. The dip is the lowest clear local minimum from 390 to 750 nm, and its place is only rough.", "The lowest plasmon is taken as the first energy at which ε₁ rises through zero with an ε₂ under 2, or under 5 if that zero is sharp."], "structure": {"cell": {"a": 6.087, "b": 14.665, "c": 6.218}, "sites": [["Li", "4a", 0, 0, 0.25], ["Sr", "8j", 0.2325, 0.1695, 0], ["Pt", "8j", 0.2194, 0.4008, 0], ["Al", "4b", 0.5, 0, 0.25]], "relaxed_in": "r²SCAN", "starting_structure": "a calculated one from the Alexandria database"}, "values": {"unscreened_plasma_energy_of_free_electrons_eV": 2.7, "least_unscreened_plasma_energy_over_polarisations_eV": 1.82, "polarisation_of_plasmon_and_onset": "along c", "lowest_plasmon_eV": null, "interband_onset_eV": null, "reflectance_percent": {"450 nm": 37, "550 nm": 60, "633 nm": 62, "650 nm": 62}, "permittivity_at_633_nm": {"ε1": -7.6, "ε2": 15}, "dip_in_reflectance": {"wavelength_nm": 440, "reflectance_percent": 37}, "interband_ε2": {"0.5 eV": 49, "0.75 eV": 40, "1 eV": 28, "1.25 eV": 26, "1.5 eV": 27, "2 eV": 14, "3 eV": 8.7, "5 eV": 3.8}, "plasmonic_quality_−ε1/ε2_at_633_nm": 0.51, "colour_CIELAB": {"L*": 81, "a*": -4, "b*": 20, "C*": 20}, "sunlight_absorbed_by_an_opaque_piece_percent": 42, "daylight_through_a_10_nm_film_percent": 38, "width_of_hyperbolic_range_eV": 0.0, "absorption_of_a_small_sphere_in_water_um2_per_um3": {"400 to 700 nm": 27, "700 to 1350 nm": 5.1}, "mean_interband_ε2_from_800_to_2500_nm": 32}, "ground_state": {"method": "r²SCAN", "program": "dft", "energy_above_hull_meV_per_atom": 0, "magnetic_order": "none"}, "notes_on_the_results": {"notes": ["The free electrons' plasma energy is 2.70 eV (2.7 along a, 1.8 along b and 3.3 along c). The plasmon is given for light polarised along c, where the crystal conducts best. That polarisation's ε₁ first rises through zero at 2.93 eV, but with an ε₂ of 6.5 that is too damped to count as a plasmon. That polarisation has no plasmon up to 24 eV. By axis, the lowest plasmons are: 7.13 eV (a zero at 1.20 eV is too damped) along a, 7.52 eV (a zero at 0.21 eV is too damped) along b and none under 8 eV (a zero at 2.93 eV is too damped) along c.", "Up to 8 eV, the mean ε₂ of the transitions between bands has a local peak of 9.8 at 3.3 eV. For light polarised along c, the ε₂ of the transitions between bands is already over 1 at 0.3 eV, the lowest energy that is looked at, so no onset is given.", "At 633 nm, by axis, ε is −3.0 + 16i along a, −9.6 + 18i along b and −10 + 10i along c. Depending on the polarisation, it reflects 54% along a, 64% along b and 68% along c, a contrast of 14 points.", "Between 0.5 and 5 eV, a small sphere of it in water absorbs with its most prominent peak at 2.56 eV, where its cross-section for each volume is 42 μm² per μm³ and ε is −3.4 + 4.9i for the polarisation that absorbs most. By 5 eV that cross-section has risen further, to 116. The sphere's plasmon needs ε₁ near −3.5 and a small ε₂.", "From 0.3 eV, the lowest energy that is looked at, to 1.57 eV, ε₁ is negative for one polarisation and positive for another, and that is the widest of several such stretches. But to count as hyperbolic it has to be larger in size than ε₂ in both, and no such range is 0.05 eV wide. Within that stretch it comes nearest at 1.30 eV, where ε is 2.4 + 21i along a, 16 + 29i along b and −17 + 32i along c.", "The remaining notes are on the crystal's structure and ground state.", "Spin–orbit coupling takes the ground state's density of states at the Fermi level from 0.32 to 0.24 per eV per atom."]}, "run_times": {"this_property": ["r²SCAN single point with independent-particle optics (12 atoms, 200 k-points, 100-point k-mesh for the optics, 181 bands, k·p interpolation between the k-points): 2.8 min on 4 vCPUs (Intel Xeon)."]}}